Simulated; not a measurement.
{"formula": "Sr2PtAgZn6", "space_group": "C2/m", "property": "relaxed structure and formation energy", "method": {"name": "r²SCAN", "program": "dft", "known_error": "On alloys and other crystals with few anions or none in our tests, it missed measured formation enthalpies by 0.05 eV per atom and volumes by 1.5% on average. Its competing phases and elements may have used any of our builds. Put on one zero, their energies agreed within 0.13 meV per atom in nine of ten, but about one magnetic run in fifty ended in another state."}, "notes": ["A learned potential took the relaxation's first steps, and DFT finished it. No distortion of lower symmetry was looked for, except any that an order of spins or orbitals brings, so the crystal may be unstable against one.", "The values with spin–orbit coupling rest on a further run, with no atom moved. All the others leave it out.", "The hull is built from a list of measured and predicted phases of these elements, in the same method. Most of those were relaxed by a learned potential and then loosely by DFT, which in a few left the potential's cell as it was.", "In our tests the cohesive energies of 22 transition metals missed by 0.4 eV per atom on average, and a compound carries its elements' errors in proportion.", "The states at the Fermi level are averaged over about 0.1 eV.", "A label such as Zn1 counts that element's sites, in the structure's order.", "The formation energy is relative to fcc Sr (ferromagnetic in r²SCAN, unlike the real metal; the moments lower that metal by about 8 meV per Sr atom), fcc Pt, fcc Ag and hcp Zn.", "Our list of phases has no other structure of this formula, so none was compared."], "values": {"formation_energy_eV_per_atom": -0.312, "energy_above_hull_meV_per_atom": 90, "cohesive_energy_eV_per_atom": 2.41, "band_gap_eV": 0.0, "states_at_fermi_level_per_eV_per_atom": 0.48, "unenhanced_sommerfeld_coefficient_mJ_per_K2_per_mol_of_atoms": 1.13, "density_g_per_cm3": 6.8, "volume_Å3_per_atom": 21.27, "magnetic_order": "none", "formation_energy_with_spin_orbit_eV_per_atom": -0.307, "band_gap_with_spin_orbit_eV": 0.0, "states_at_fermi_level_with_spin_orbit_per_eV_per_atom": 0.48, "dimensions_of_bonding": 3, "is_polar": false, "nearest_neighbours_Å": {"Zn–Zn": 2.54, "Pt–Zn": 2.55, "Ag–Zn": 2.61, "Sr–Zn": 3.22}, "neighbours": {"Sr": "11 Zn at 3.22 to 3.70 Å, 2 Pt at 3.46 Å and 2 Ag at 3.56 Å", "Pt": "6 Zn (4 at 2.55 and 2 at 2.70 Å) and 4 Sr at 3.46 Å", "Ag": "6 Zn (4 at 2.61 and 2 at 2.76 Å) and 4 Sr at 3.56 Å", "Zn1": "6 Zn (2 at 2.54, 2 at 2.59 and 2 at 3.01 Å), 1 Pt at 2.70 Å, 1 Ag at 2.76 Å and 3 Sr (2 at 3.22 and 1 at 3.46 Å)", "Zn2": "4 Zn at 2.54 to 2.60 Å, 1 Pt at 2.55 Å, 1 Ag at 2.61 Å and 4 Sr at 3.26 to 3.70 Å"}, "lowest_mixture_of_other_formulas": [{"formula": "SrPtZn2", "space_group": "Pnma", "share_of_atoms": 0.4, "formation_energy_eV_per_atom": -0.632, "structure_is_by_analogy": true}, {"formula": "Sr4Zn51", "space_group": "R-3", "share_of_atoms": 0.266, "formation_energy_eV_per_atom": -0.219, "structure_is_from": "the Materials Project"}, {"formula": "SrZn5", "space_group": "Pnma", "share_of_atoms": 0.184, "formation_energy_eV_per_atom": -0.26, "structure_is_from": "the Materials Project"}, {"formula": "SrAg2", "space_group": "Imma", "share_of_atoms": 0.15, "formation_energy_eV_per_atom": -0.287, "structure_is_from": "the Materials Project"}], "energy_above_that_mixture_meV_per_atom": 90}, "structure": {"cell": {"a": 12.788, "b": 5.173, "c": 8.864, "beta": 133.51}, "sites": [["Sr", "4i", 0.2582, 0, 0.7046], ["Pt", "2a", 0, 0, 0], ["Ag", "2d", 0, 0.5, 0.5], ["Zn", "4i", 0.2472, 0, 0.0843], ["Zn", "8j", 0.0258, 0.2514, 0.78]], "relaxed_in": "r²SCAN", "before_relaxation": {"source": "a calculated one from the Alexandria database", "space_group": "C2/m", "cell": {"a": 12.916, "b": 5.207, "c": 9.094, "beta": 133.91}, "sites": [["Sr", "4i", 0.2583, 0, 0.7099], ["Pt", "2a", 0, 0, 0], ["Ag", "2d", 0, 0.5, 0.5], ["Zn", "4i", 0.247, 0, 0.0823], ["Zn", "8j", 0.0198, 0.2505, 0.774]]}}, "notes_on_the_results": {"notes": ["No lower state came from starting with parallel spins."]}, "run_times": {"relaxation_and_ground_state": ["The learned potential PET-MAD, first guess at the structure, which DFT may not use (10 atoms): 12 s on 4 vCPUs (AMD EPYC).", "r²SCAN single point, 2 runs (10 atoms): 17 s (45 k-points, spin-polarised) and 27 s (160 k-points, light settings) on 4 vCPUs (Intel Xeon).", "r²SCAN single point, 3 runs (10 atoms): from 8 s (160 k-points, spin-polarised, light settings) to 14 s (480 k-points) on 16 vCPUs (AMD EPYC), summing to 31 s.", "r²SCAN relaxation (10 atoms, 180 k-points, 7 steps): 20 s on 16 vCPUs (AMD EPYC).", "r²SCAN single point with band energies (10 atoms, 240 k-points, bands at 315 k-points): 15 s on 16 vCPUs (AMD EPYC).", "r²SCAN single point with density of states (10 atoms, 108 k-points, 864-point k-mesh for the density of states): 16 s on 16 vCPUs (Intel Xeon).", "r²SCAN+SOC single point with density of states (10 atoms, 108 k-points, 864-point k-mesh for the density of states): 42 s on 16 vCPUs (AMD EPYC).", "Together these used 37 vCPU-minutes."]}}